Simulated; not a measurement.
{"material": "amorphous B₅₇Mg₁₉Al₁₈Si₆ oxide", "family": "silicate glasses and oxynitrides", "design": {"base": "B", "second": "Si", "second_percent": 6, "third": "Al", "third_percent": 18, "fourth": "Mg", "fourth_percent": 19, "nitrogen": 0}, "nominal_atomic_percent": {"Al": 7.39, "B": 23.41, "Mg": 7.8, "O": 58.93, "Si": 2.46}, "method": "One cell of this glass, which learned potentials quenched from the melt and DFT then relaxed. One cell's values scatter about the glass's. Springs kept the hot anions from pairing. So fast a quench leaves more disorder than a real glass has, and the composition may really crystallise or unmix. VASP then calculated the cells in r²SCAN+rVV10 at one k-point, without spin. A cell counts as relaxed if no force is over 0.15 eV/Å. A learned potential proposes how the ions follow a strain or a field, and directions in which it slides are pinned. That can leave one cell's modulus a fifth too high. The moduli are Voigt's averages, an upper bound. Neighbours are counted within 1.32 times the cation's usual distance to its three nearest anions, and their means are over the cations. The mean bond length averages each kind of bond's median. The formation energy is from the elements' crystals and molecules, whose runs had their own cutoff and k-meshes, with no correction. The electrons' responses are plain r²SCAN's. The spectrum is of independent electrons on a finer mesh, with the empty bands raised by HSE06's shift. Tauc's line is fitted where α is 30,000 to 200,000 per cm, and no gap is given where it ends well below the cells' lowest transitions. The index is at 633 nm, from ε∞ in a finite field, with that spectrum's dispersion.", "check_against_measurements": {"summary": "Against measurements on dense films and bulk glasses of oxides and oxynitrides, this method's mean error, and its root-mean-square error in a change, were: density 1% low and 5% (45 cases); Young's modulus 18% low and 21% (29 cases); index 1% high and 3% (34 cases); dielectric constant κ 3% low and 37% (76 cases); Tauc gap 13% low and 23% (31 cases, and 1 with no value). Over amorphous materials of all sorts, they were 1% high and 2% for 50 bond lengths, and 1% high and 13% for 53 coordination numbers. No formation energy or thermal conductivity was compared.", "properties": {"density": {"bar": "met", "least_change_taken_as_resolved": "12%"}, "Young's modulus": {"bar": "missed, with an error in a change of 21% (23% among films), against a bar of 11% and 64% for predicting no change", "least_change_taken_as_resolved": "26%"}, "refractive index": {"bar": "missed, with an error in a change of 4.1% among films, against a bar of 3.5% and 19% for predicting no change", "least_change_taken_as_resolved": "7%"}, "dielectric constant κ": {"bar": "missed, with an error in a change of 37% (45% among films), against a bar of 15% and 90% for predicting no change", "least_change_taken_as_resolved": "57%"}, "Tauc gap": {"bar": "missed, with an error in a change of 23%, against a bar of 9% and 39% for predicting no change", "least_change_taken_as_resolved": "26%"}, "mean bond length": {"bar": "missed, with an error in a change of 2.7% among films, against a bar of 2% and 22% for predicting no change", "least_change_taken_as_resolved": "4%"}, "mean coordination number": {"bar": "missed, with an error in a change of 13% (15% among films), against a bar of 10% and 69% for predicting no change", "least_change_taken_as_resolved": "17%"}}}, "atoms_in_the_cell": {"Al": 8, "B": 24, "Mg": 8, "O": 60, "Si": 2}, "density_g_per_cm3": 2.543, "youngs_modulus_gpa": 72.836, "mean_coordination": 3.738, "mean_bond_length_angstrom": 1.652, "formation_energy_ev_per_atom": -2.788, "static_dielectric_constant": 5.98, "refractive_index": 1.581, "tauc_gap_ev": 7.216, "bulk_modulus_gpa": 42.398, "shear_modulus_gpa": 30.006, "electronic_dielectric_constant": 2.468, "hse06_gap_between_levels_at_gamma_ev": 6.371, "failures": [], "structure_from_the_learned_potential": {"cubic_cell_side_angstrom": 10.392, "positions_angstrom": {"Al": [[7.355, 7.588, 3.269], [9.614, 4.201, 1.426], [1.625, 6.05, 2.491], [9.051, 7.44, 7.932], [5.742, 4.271, 4.759], [9.006, 0.705, 6.025], [4.139, 5.822, 7.233], [7.513, 2.814, 9.876]], "B": [[6.579, 8.199, 0.683], [2.65, 7.861, 4.674], [9.576, 8.775, 10.263], [5.114, 7.764, 9.099], [6.605, 1.04, 7.557], [4.976, 7.052, 5.015], [9.625, 10.109, 8.184], [4.101, 0.496, 2.778], [10.283, 9.485, 2.172], [7.311, 4.296, 2.579], [4.041, 4.437, 9.671], [0.693, 9.39, 4.476], [8.173, 3.146, 4.623], [9.638, 5.779, 3.807], [2.68, 2.24, 9.916], [1.939, 4.657, 6.446], [1.403, 6.655, 7.915], [8.003, 4.872, 8.302], [4.106, 0.739, 8.245], [2.64, 0.181, 0.868], [6.018, 1.731, 1.694], [7.168, 10.03, 2.149], [1.678, 3.369, 2.799], [1.186, 5.887, 10.351]], "Mg": [[0.008, 1.62, 3.57], [0.184, 1.385, 0.283], [4.36, 3.787, 1.643], [3.696, 10.132, 5.811], [6.563, 5.744, 0.272], [1.323, 1.874, 7.325], [0.343, 3.96, 8.943], [9.601, 5.031, 6.502]], "O": [[4.672, 2.923, 4.679], [3.375, 10.079, 1.883], [4.136, 4.486, 8.317], [10.347, 0.429, 2.03], [10.35, 0.039, 4.967], [7.963, 6.083, 7.61], [8.198, 3.453, 3.254], [6.311, 7.66, 9.801], [8.506, 6.524, 3.964], [7.063, 1.634, 8.676], [0.373, 8.82, 3.286], [5.219, 0.638, 7.45], [4.99, 5.738, 5.597], [10.007, 0.874, 7.53], [3.153, 10.119, 7.886], [9.134, 2.786, 0.247], [0.999, 3.897, 7.03], [1.407, 2.286, 9.21], [7.126, 4.495, 9.272], [3.818, 1.591, 9.213], [4.207, 0.211, 4.037], [7.885, 4.831, 1.481], [9.833, 8.662, 1.189], [1.862, 8.951, 5.105], [9.789, 10.021, 9.573], [10.261, 5.707, 2.549], [9.002, 3.999, 8.018], [2.736, 4.191, 5.474], [6.711, 9.524, 0.912], [4.944, 7.175, 7.92], [9.089, 9.139, 7.392], [0.098, 6.635, 7.345], [2.74, 1.546, 6.059], [2.074, 2.382, 3.717], [4.726, 5.17, 0.205], [3.88, 7.888, 5.361], [2.488, 4.428, 2.54], [5.921, 7.47, 4.236], [9.124, 7.693, 9.638], [3.195, 3.527, 10.332], [4.151, 8.51, 9.703], [10.189, 5.027, 4.755], [6.022, 4.528, 2.999], [0.158, 4.997, 0.175], [2.336, 5.969, 6.86], [1.836, 7.993, 8.227], [7.001, 0.981, 2.283], [6.764, 7.244, 1.616], [0.434, 3.131, 2.294], [7.295, 3.786, 5.424], [1.586, 5.769, 9.035], [7.745, 9.289, 3.098], [7.343, 0.687, 6.483], [9.092, 2.194, 4.994], [6.255, 2.697, 0.787], [2.051, 9.763, 10.293], [1.821, 6.629, 0.865], [4.707, 1.653, 2.138], [2.359, 6.955, 3.769], [2.334, 1.514, 0.792]], "Si": [[2.75, 8.991, 9.049], [3.134, 2.678, 4.993]]}}, "structure_relaxed_by_dft": {"cubic_cell_side_angstrom": 10.325, "positions_angstrom": {"Al": [[7.389, 7.567, 3.275], [9.561, 4.143, 1.433], [1.679, 6.026, 2.438], [8.918, 7.38, 7.819], [5.761, 4.262, 4.763], [8.93, 0.666, 5.951], [4.078, 5.806, 7.161], [7.442, 2.784, 9.814]], "B": [[6.529, 8.202, 0.712], [2.693, 7.798, 4.64], [9.463, 8.662, 10.181], [5.024, 7.732, 9.073], [6.539, 1.022, 7.489], [5.018, 7.039, 5.015], [9.501, 10.039, 8.123], [4.05, 0.506, 2.81], [10.199, 9.358, 2.152], [7.285, 4.309, 2.545], [4.015, 4.436, 9.59], [0.693, 9.266, 4.45], [8.192, 3.138, 4.559], [9.67, 5.759, 3.784], [2.65, 2.238, 9.859], [1.895, 4.632, 6.338], [1.332, 6.625, 7.806], [7.899, 4.823, 8.221], [4.056, 0.714, 8.218], [2.567, 0.193, 0.915], [5.966, 1.751, 1.734], [7.16, 10.02, 2.192], [1.711, 3.327, 2.773], [1.178, 5.83, 10.251]], "Mg": [[0.087, 1.56, 3.544], [0.157, 1.342, 0.26], [4.339, 3.8, 1.614], [3.7, 10.035, 5.829], [6.542, 5.756, 0.261], [1.286, 1.852, 7.251], [0.34, 3.936, 8.84], [9.454, 4.97, 6.396]], "O": [[4.732, 2.886, 4.734], [3.29, 10.023, 1.939], [4.107, 4.466, 8.232], [10.307, 0.369, 2.007], [10.286, 10.315, 4.932], [7.831, 6.023, 7.503], [8.196, 3.464, 3.195], [6.236, 7.671, 9.763], [8.535, 6.5, 3.977], [6.999, 1.598, 8.619], [0.372, 8.687, 3.26], [5.16, 0.586, 7.404], [4.996, 5.718, 5.575], [9.904, 0.865, 7.476], [3.091, 10.037, 7.874], [9.047, 2.732, 0.267], [0.968, 3.857, 6.931], [1.383, 2.257, 9.135], [7.038, 4.458, 9.21], [3.799, 1.58, 9.18], [4.2, 0.22, 4.067], [7.855, 4.85, 1.448], [9.706, 8.541, 1.177], [1.861, 8.849, 5.087], [9.665, 9.923, 9.508], [10.248, 5.683, 2.512], [8.916, 3.962, 7.954], [2.749, 4.156, 5.415], [6.676, 9.528, 0.951], [4.857, 7.16, 7.882], [8.943, 9.087, 7.312], [0.03, 6.589, 7.225], [2.745, 1.521, 6.05], [2.136, 2.333, 3.684], [4.702, 5.181, 0.187], [3.911, 7.865, 5.35], [2.514, 4.393, 2.504], [5.99, 7.469, 4.279], [9.024, 7.586, 9.534], [3.158, 3.535, 10.255], [4.037, 8.429, 9.702], [10.242, 4.998, 4.719], [6.005, 4.529, 3.0], [0.197, 4.9, 0.182], [2.283, 5.962, 6.752], [1.72, 7.963, 8.184], [6.954, 1.029, 2.355], [6.738, 7.241, 1.639], [0.453, 3.088, 2.303], [7.356, 3.823, 5.381], [1.518, 5.718, 8.913], [7.778, 9.271, 3.115], [7.262, 0.712, 6.389], [9.081, 2.161, 4.927], [6.199, 2.707, 0.81], [1.958, 9.713, 10.274], [1.828, 6.603, 0.803], [4.649, 1.659, 2.157], [2.465, 6.907, 3.7], [2.3, 1.533, 0.812]], "Si": [[2.647, 8.925, 9.033], [3.178, 2.634, 4.977]]}}, "run_times": ["melt and quench on the learned potential PET-MAD-S 1.6 (with VASP's single points, to correct its pressure), 6 runs (97 to 102 atoms): 2,854 to 6,021 s each on 4 vCPUs (AMD EPYC, Intel Xeon).", "r²SCAN+rVV10 relaxation in VASP, 6 runs (97 to 102 atoms): 298 to 888 s each on 16 vCPUs (AMD EPYC, Intel Xeon).", "r²SCAN response to a field in VASP, 4 runs (98 to 102 atoms): 447 to 1,003 s each on 16 vCPUs (AMD EPYC, Intel Xeon).", "r²SCAN+rVV10 force constants in VASP, 4 runs (98 to 102 atoms): 419 to 661 s each on 16 vCPUs (AMD EPYC).", "r²SCAN+rVV10 elastic constants in VASP, 6 runs (97 to 102 atoms): 583 to 910 s each on 16 vCPUs (AMD EPYC, Intel Xeon).", "HSE06 levels in VASP, 4 runs (98 to 102 atoms): 121 to 185 s each on 16 vCPUs (AMD EPYC).", "r²SCAN optical spectrum in VASP, 4 runs (98 to 102 atoms): 320 to 532 s each on 16 vCPUs (AMD EPYC, Intel Xeon)."]}